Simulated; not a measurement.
{"material": "amorphous Hf₀.₈Sn₀.₂O₂ on 4H-SiC", "family": "amorphous insulators on GaN and silicon carbide", "design": {"channel": "4H-SiC", "host": "Hf", "guest": "Sn", "share": 0.2, "nitrogen": 0}, "what": "one periodic stack of amorphous Hf₀.₈Sn₀.₂O₂ and 4H-SiC(0001), with two interfaces", "formula": "Hf24Sn6C120H24O72Si120", "method": "Quenched from the melt with the learned potential PET-MAD, and partly relaxed in r²SCAN with the channel's inner planes held. The barriers use this stack's line-up, HSE06 edges for the channel, and dielectric-dependent PBE0 edges for the vibrating glass. The channel is two mirrored halves, whose backs are capped with hydrogen and face each other across a gap.", "check_against_measurements": {"summary": "Barriers for holes were compared with 18 photoemission values from three groups, mostly of simple oxides on GaN. A change of insulator within one group's values was 0.63 eV off, against 1.03 eV for predicting no change, but among the metal oxides alone it was hardly better than predicting no change. Barriers for electrons failed the same check (1.6 eV off, no better than no change), and oxynitrides, the interface's own dipole and the other properties are unchecked.", "properties": {"barrier for holes": {"bar": "missed, with an error in a change of 0.63 eV, where 0.5 was allowed and predicting no change gives 1.03", "least_change_taken_as_resolved": "0.65 eV"}}, "failed": {"barrier for electrons": "an error in a change of 1.63 eV, against a bar of 0.50 and 1.60 for predicting no change"}}, "known_limit": "Against 12 measured cases on GaN and SiC, ten of this method's conduction edges were within about 0.8 eV, as often high as low. MgO's was about 3 eV too low, and that of an oxide of Al and Ti 1.5 eV too high. So a change in the barrier for electrons between insulators was no better than predicting none.", "caveats": ["By our own rule, a cell is partly crystallised if its cations' strongest Bragg peak is over half a perfect crystal's. Glassy ones have 0.15 to 0.4 of it, and some lie between.", "The hybrid's gaps of these glasses can miss those of real films by about 2 eV either way. Silica's is 9.9 eV against a measured 8.9 (Afanas'ev and Stesmans, 2000), and MgO's barriers on GaN are 2.3 eV for holes and 0.1 for electrons, against a measured 1.2 and 2.8 (Supardan and colleagues, 2019)."], "against_photoemission": "This very pair wasn't compared. In the check's HfO₂ on 4H-SiC, the insulator's conduction edge over the channel's valence edge is 0.23 eV above one group's measured value, and the barrier for holes is 0.57 eV above one group's measured value. This design may miss by another amount.", "quench_ps": 13.8, "partly_crystallised": false, "strongest_bragg_peak_of_the_cations": 0.369, "barriers_ev": {"electrons": null, "holes": null}, "r2scan_gap_at_one_k_point_ev": 0.032, "largest_force_left_ev_angstrom": 0.286, "structure_from_learned_potential": {"lattice_angstrom": [[9.228, 5.328, 0.0], [-9.228, 5.328, 0.0], [0.0, 0.0, 43.367]], "sites_fractional": [["Si", 0.999, 0.4989, 0.6311], ["Si", 0.1665, 0.8358, 0.6328], ["Si", 0.9996, 0.0022, 0.6316], ["Si", 0.1667, 0.3342, 0.6322], ["Si", 0.3313, 0.6658, 0.6314], ["Si", 0.3324, 0.1687, 0.6332], ["Si", 0.4992, 0.4982, 0.633], ["Si", 0.67, 0.8305, 0.6328], ["Si", 0.5003, 0.9993, 0.6323], ["Si", 0.6701, 0.3336, 0.6325], ["Si", 0.8323, 0.6619, 0.6304], ["Si", 0.8317, 0.1654, 0.6309], ["C", 0.1655, 0.6688, 0.6172], ["C", 0.3336, 0.0021, 0.6181], ["C", 0.1669, 0.1679, 0.6174], ["C", 0.3331, 0.4986, 0.6176], ["C", 0.5021, 0.8323, 0.6182], ["C", 0.5005, 0.3323, 0.6185], ["C", 0.6648, 0.6631, 0.6172], ["C", 0.8328, 0.9988, 0.6172], ["C", 0.666, 0.1658, 0.6172], ["C", 0.8337, 0.4979, 0.6161], ["C", 0.9992, 0.8345, 0.6177], ["C", 0.0007, 0.3323, 0.617], ["Si", 0.1663, 0.6674, 0.574], ["Si", 0.3334, 0.0007, 0.5744], ["Si", 0.1669, 0.1671, 0.574], ["Si", 0.3333, 0.4995, 0.5741], ["Si", 0.5007, 0.8332, 0.5744], ["Si", 0.5, 0.333, 0.5745], ["Si", 0.6657, 0.6658, 0.574], ["Si", 0.8332, 0.9995, 0.5739], ["Si", 0.6664, 0.1666, 0.574], ["Si", 0.8333, 0.4994, 0.5735], ["Si", 0.0001, 0.8337, 0.5741], ["Si", 0.0004, 0.3332, 0.5738], ["C", 0.1667, 0.5, 0.5595], ["C", 0.3333, 0.8333, 0.5595], ["C", 0.1667, 1.0, 0.5595], ["C", 0.3333, 0.3333, 0.5595], ["C", 0.5, 0.6667, 0.5595], ["C", 0.5, 0.1667, 0.5595], ["C", 0.6667, 0.5, 0.5595], ["C", 0.8333, 0.8333, 0.5595], ["C", 0.6667, 1.0, 0.5595], ["C", 0.8333, 0.3333, 0.5595], ["C", 0.0, 0.6667, 0.5595], ["C", 0.0, 0.1667, 0.5595], ["Si", 0.1667, 0.5, 0.5158], ["Si", 0.3333, 0.8333, 0.5158], ["Si", 0.1667, 1.0, 0.5158], ["Si", 0.3333, 0.3333, 0.5158], ["Si", 0.5, 0.6667, 0.5158], ["Si", 0.5, 0.1667, 0.5158], ["Si", 0.6667, 0.5, 0.5158], ["Si", 0.8333, 0.8333, 0.5158], ["Si", 0.6667, 1.0, 0.5158], ["Si", 0.8333, 0.3333, 0.5158], ["Si", 0.0, 0.6667, 0.5158], ["Si", 0.0, 0.1667, 0.5158], ["C", 0.1667, 0.6667, 0.5013], ["C", 0.3333, 0.0, 0.5013], ["C", 0.1667, 0.1667, 0.5013], ["C", 0.3333, 0.5, 0.5013], ["C", 0.5, 0.8333, 0.5013], ["C", 0.5, 0.3333, 0.5013], ["C", 0.6667, 0.6667, 0.5013], ["C", 0.8333, 0.0, 0.5013], ["C", 0.6667, 0.1667, 0.5013], ["C", 0.8333, 0.5, 0.5013], ["C", 0.0, 0.8333, 0.5013], ["C", 0.0, 0.3333, 0.5013], ["Si", 0.1667, 0.6667, 0.4577], ["Si", 0.3333, 0.0, 0.4577], ["Si", 0.1667, 0.1667, 0.4577], ["Si", 0.3333, 0.5, 0.4577], ["Si", 0.5, 0.8333, 0.4577], ["Si", 0.5, 0.3333, 0.4577], ["Si", 0.6667, 0.6667, 0.4577], ["Si", 0.8333, 0.0, 0.4577], ["Si", 0.6667, 0.1667, 0.4577], ["Si", 0.8333, 0.5, 0.4577], ["Si", 0.0, 0.8333, 0.4577], ["Si", 0.0, 0.3333, 0.4577], ["C", 1.0, 0.5, 0.4433], ["C", 0.1667, 0.8333, 0.4433], ["C", 0.0, 0.0, 0.4433], ["C", 0.1667, 0.3333, 0.4433], ["C", 0.3333, 0.6667, 0.4433], ["C", 0.3333, 0.1667, 0.4433], ["C", 0.5, 0.5, 0.4433], ["C", 0.6667, 0.8333, 0.4433], ["C", 0.5, 1.0, 0.4433], ["C", 0.6667, 0.3333, 0.4433], ["C", 0.8333, 0.6667, 0.4433], ["C", 0.8333, 0.1667, 0.4433], ["Si", 1.0, 0.5, 0.3997], ["Si", 0.1667, 0.8333, 0.3997], ["Si", 0.0, 0.0, 0.3997], ["Si", 0.1667, 0.3333, 0.3997], ["Si", 0.3333, 0.6667, 0.3997], ["Si", 0.3333, 0.1667, 0.3997], ["Si", 0.5, 0.5, 0.3997], ["Si", 0.6667, 0.8333, 0.3997], ["Si", 0.5, 1.0, 0.3997], ["Si", 0.6667, 0.3333, 0.3997], ["Si", 0.8333, 0.6667, 0.3997], ["Si", 0.8333, 0.1667, 0.3997], ["C", 0.1667, 0.6667, 0.3851], ["C", 0.3333, 0.0, 0.3851], ["C", 0.1667, 0.1667, 0.3851], ["C", 0.3333, 0.5, 0.3851], ["C", 0.5, 0.8333, 0.3851], ["C", 0.5, 0.3333, 0.3851], ["C", 0.6667, 0.6667, 0.3851], ["C", 0.8333, 0.0, 0.3851], ["C", 0.6667, 0.1667, 0.3851], ["C", 0.8333, 0.5, 0.3851], ["C", 0.0, 0.8333, 0.3851], ["C", 0.0, 0.3333, 0.3851], ["H", 0.1667, 0.6667, 0.3605], ["H", 0.3333, 0.0, 0.3605], ["H", 0.1667, 0.1667, 0.3605], ["H", 0.3333, 0.5, 0.3605], ["H", 0.5, 0.8333, 0.3605], ["H", 0.5, 0.3333, 0.3605], ["H", 0.6667, 0.6667, 0.3605], ["H", 0.8333, 0.0, 0.3605], ["H", 0.6667, 0.1667, 0.3605], ["H", 0.8333, 0.5, 0.3605], ["H", 0.0, 0.8333, 0.3605], ["H", 0.0, 0.3333, 0.3605], ["Si", 0.0055, 0.504, 0.999], ["Si", 0.1688, 0.8383, 0.9979], ["Si", 0.0006, 0.0061, 0.9991], ["Si", 0.1684, 0.337, 0.9994], ["Si", 0.3393, 0.6753, 0.0001], ["Si", 0.336, 0.1736, 0.9995], ["Si", 0.5033, 0.5067, 0.0006], ["Si", 0.671, 0.8378, 0.0005], ["Si", 0.501, 0.005, 0.9996], ["Si", 0.6675, 0.3361, 0.9983], ["Si", 0.8384, 0.6697, 0.9983], ["Si", 0.8343, 0.1688, 0.9993], ["C", 0.1701, 0.6722, 0.0141], ["C", 0.3331, 0.0039, 0.014], ["C", 0.1688, 0.1717, 0.0144], ["C", 0.3351, 0.5049, 0.0141], ["C", 0.5036, 0.8388, 0.0149], ["C", 0.503, 0.3392, 0.0147], ["C", 0.6715, 0.6697, 0.0144], ["C", 0.8345, 0.0034, 0.0153], ["C", 0.6678, 0.1706, 0.0139], ["C", 0.8369, 0.5023, 0.0133], ["C", 0.0025, 0.8376, 0.0133], ["C", 0.0025, 0.3372, 0.0143], ["Si", 0.1672, 0.6678, 0.0576], ["Si", 0.3327, 0.0003, 0.0574], ["Si", 0.1669, 0.1675, 0.0576], ["Si", 0.3333, 0.5005, 0.0578], ["Si", 0.5006, 0.8344, 0.058], ["Si", 0.5007, 0.3343, 0.0578], ["Si", 0.668, 0.667, 0.0578], ["Si", 0.8335, 0.0006, 0.058], ["Si", 0.6668, 0.1675, 0.0574], ["Si", 0.8339, 0.5002, 0.0572], ["Si", 0.0006, 0.8341, 0.0571], ["Si", 0.0004, 0.3339, 0.0576], ["C", 0.1667, 0.5, 0.0724], ["C", 0.3333, 0.8333, 0.0724], ["C", 0.1667, 1.0, 0.0724], ["C", 0.3333, 0.3333, 0.0724], ["C", 0.5, 0.6667, 0.0724], ["C", 0.5, 0.1667, 0.0724], ["C", 0.6667, 0.5, 0.0724], ["C", 0.8333, 0.8333, 0.0724], ["C", 0.6667, 1.0, 0.0724], ["C", 0.8333, 0.3333, 0.0724], ["C", 0.0, 0.6667, 0.0724], ["C", 0.0, 0.1667, 0.0724], ["Si", 0.1667, 0.5, 0.1161], ["Si", 0.3333, 0.8333, 0.1161], ["Si", 0.1667, 1.0, 0.1161], ["Si", 0.3333, 0.3333, 0.1161], ["Si", 0.5, 0.6667, 0.1161], ["Si", 0.5, 0.1667, 0.1161], ["Si", 0.6667, 0.5, 0.1161], ["Si", 0.8333, 0.8333, 0.1161], ["Si", 0.6667, 1.0, 0.1161], ["Si", 0.8333, 0.3333, 0.1161], ["Si", 0.0, 0.6667, 0.1161], ["Si", 0.0, 0.1667, 0.1161], ["C", 0.1667, 0.6667, 0.1307], ["C", 0.3333, 0.0, 0.1307], ["C", 0.1667, 0.1667, 0.1307], ["C", 0.3333, 0.5, 0.1307], ["C", 0.5, 0.8333, 0.1307], ["C", 0.5, 0.3333, 0.1307], ["C", 0.6667, 0.6667, 0.1307], ["C", 0.8333, 0.0, 0.1307], ["C", 0.6667, 0.1667, 0.1307], ["C", 0.8333, 0.5, 0.1307], ["C", 0.0, 0.8333, 0.1307], ["C", 0.0, 0.3333, 0.1307], ["Si", 0.1667, 0.6667, 0.1742], ["Si", 0.3333, 0.0, 0.1742], ["Si", 0.1667, 0.1667, 0.1742], ["Si", 0.3333, 0.5, 0.1742], ["Si", 0.5, 0.8333, 0.1742], ["Si", 0.5, 0.3333, 0.1742], ["Si", 0.6667, 0.6667, 0.1742], ["Si", 0.8333, 0.0, 0.1742], ["Si", 0.6667, 0.1667, 0.1742], ["Si", 0.8333, 0.5, 0.1742], ["Si", 0.0, 0.8333, 0.1742], ["Si", 0.0, 0.3333, 0.1742], ["C", 1.0, 0.5, 0.1886], ["C", 0.1667, 0.8333, 0.1886], ["C", 0.0, 0.0, 0.1886], ["C", 0.1667, 0.3333, 0.1886], ["C", 0.3333, 0.6667, 0.1886], ["C", 0.3333, 0.1667, 0.1886], ["C", 0.5, 0.5, 0.1886], ["C", 0.6667, 0.8333, 0.1886], ["C", 0.5, 1.0, 0.1886], ["C", 0.6667, 0.3333, 0.1886], ["C", 0.8333, 0.6667, 0.1886], ["C", 0.8333, 0.1667, 0.1886], ["Si", 1.0, 0.5, 0.2322], ["Si", 0.1667, 0.8333, 0.2322], ["Si", 0.0, 0.0, 0.2322], ["Si", 0.1667, 0.3333, 0.2322], ["Si", 0.3333, 0.6667, 0.2322], ["Si", 0.3333, 0.1667, 0.2322], ["Si", 0.5, 0.5, 0.2322], ["Si", 0.6667, 0.8333, 0.2322], ["Si", 0.5, 1.0, 0.2322], ["Si", 0.6667, 0.3333, 0.2322], ["Si", 0.8333, 0.6667, 0.2322], ["Si", 0.8333, 0.1667, 0.2322], ["C", 0.1667, 0.6667, 0.2468], ["C", 0.3333, 0.0, 0.2468], ["C", 0.1667, 0.1667, 0.2468], ["C", 0.3333, 0.5, 0.2468], ["C", 0.5, 0.8333, 0.2468], ["C", 0.5, 0.3333, 0.2468], ["C", 0.6667, 0.6667, 0.2468], ["C", 0.8333, 0.0, 0.2468], ["C", 0.6667, 0.1667, 0.2468], ["C", 0.8333, 0.5, 0.2468], ["C", 0.0, 0.8333, 0.2468], ["C", 0.0, 0.3333, 0.2468], ["H", 0.1667, 0.6667, 0.2715], ["H", 0.3333, 0.0, 0.2715], ["H", 0.1667, 0.1667, 0.2715], ["H", 0.3333, 0.5, 0.2715], ["H", 0.5, 0.8333, 0.2715], ["H", 0.5, 0.3333, 0.2715], ["H", 0.6667, 0.6667, 0.2715], ["H", 0.8333, 0.0, 0.2715], ["H", 0.6667, 0.1667, 0.2715], ["H", 0.8333, 0.5, 0.2715], ["H", 0.0, 0.8333, 0.2715], ["H", 0.0, 0.3333, 0.2715], ["O", 0.9951, 0.4881, 0.6682], ["O", 0.135, 0.8564, 0.7699], ["O", 0.9481, 0.9663, 0.794], ["Hf", 0.5917, 0.7048, 0.9268], ["Sn", 0.6485, 0.2613, 0.8247], ["Hf", 0.824, 0.3939, 0.7048], ["O", 0.3806, 0.0109, 0.8956], ["O", 0.5015, 0.8219, 0.8472], ["O", 0.2107, 0.7942, 0.8255], ["O", 0.8018, 0.6774, 0.7791], ["O", 0.324, 0.751, 0.7253], ["O", 0.153, 0.1684, 0.7218], ["O", 0.1805, 0.681, 0.9135], ["O", 0.7477, 0.836, 0.8985], ["O", 0.4469, 0.3241, 0.7379], ["O", 0.0532, 0.4251, 0.8456], ["Hf", 0.7586, 0.7254, 0.6998], ["Hf", 0.4114, 0.8707, 0.8117], ["O", 0.633, 0.5391, 0.9086], ["O", 0.3483, 0.6828, 0.9621], ["O", 0.0618, 0.3616, 0.9071], ["Hf", 0.3575, 0.1473, 0.8697], ["O", 0.8455, 0.6671, 0.9607], ["Hf", 0.1768, 0.5626, 0.7029], ["O", 0.367, 0.2737, 0.9019], ["Hf", 0.9469, 0.9189, 0.8758], ["Sn", 0.3484, 0.3571, 0.7019], ["O", 0.6801, 0.1881, 0.7259], ["Hf", 0.9745, 0.1752, 0.6998], ["O", 0.8337, 0.1324, 0.8997], ["Sn", 0.1495, 0.9862, 0.6991], ["O", 0.3168, 0.1746, 0.6716], ["O", 0.8145, 0.443, 0.844], ["O", 0.1647, 0.3449, 0.9611], ["Hf", 0.4658, 0.9588, 0.7135], ["O", 0.0598, 0.0748, 0.903], ["Sn", 0.4175, 0.5734, 0.8542], ["O", 0.2351, 0.1245, 0.7875], ["O", 0.9383, 0.7386, 0.8947], ["Hf", 0.6144, 0.5039, 0.7624], ["O", 0.7558, 0.203, 0.7953], ["O", 0.6873, 0.3392, 0.6695], ["Hf", 0.1172, 0.5051, 0.8044], ["O", 0.1567, 0.0334, 0.8501], ["O", 0.4966, 0.4937, 0.6709], ["Hf", 0.4662, 0.7015, 0.7523], ["Hf", 0.7409, 0.7891, 0.8111], ["O", 0.0061, 0.0177, 0.67], ["O", 0.8925, 0.0877, 0.7416], ["Hf", 0.5036, 0.3548, 0.9365], ["O", 0.5907, 0.6331, 0.7286], ["O", 0.6552, 0.3379, 0.961], ["O", 0.4976, 0.9954, 0.6693], ["O", 0.695, 0.1595, 0.8588], ["Hf", 0.7622, 0.5641, 0.8709], ["O", 0.5807, 0.3248, 0.7859], ["O", 0.8088, 0.9505, 0.8456], ["O", 0.6015, 0.8923, 0.7285], ["O", 0.5237, 0.8567, 0.9111], ["O", 0.8426, 0.1705, 0.9626], ["O", 0.1663, 0.3328, 0.6712], ["O", 0.9958, 0.3545, 0.7164], ["O", 0.8356, 0.1624, 0.6683], ["Hf", 0.9707, 0.6809, 0.7542], ["Hf", 0.8967, 0.3347, 0.877], ["O", 0.3067, 0.4982, 0.7256], ["O", 0.1691, 0.8302, 0.9597], ["O", 0.8599, 0.4725, 0.9026], ["Hf", 0.2136, 0.5221, 0.9306], ["O", 0.5019, 0.5149, 0.9621], ["O", 0.0235, 0.6034, 0.7182], ["O", 0.6941, 0.8237, 0.6698], ["Hf", 0.4074, 0.1441, 0.7672], ["Hf", 0.9874, 0.1655, 0.9328], ["O", 0.9818, 0.5382, 0.7816], ["O", 0.0246, 0.5155, 0.961], ["O", 0.319, 0.6724, 0.7883], ["O", 0.3141, 0.6547, 0.668], ["O", 0.6247, 0.8753, 0.7875], ["Sn", 0.6697, 0.9674, 0.8764], ["O", 0.8271, 0.6479, 0.6674], ["O", 0.6689, 0.8262, 0.9637], ["O", 0.7625, 0.5258, 0.7273], ["Hf", 0.3609, 0.8798, 0.9289], ["O", 0.531, 0.6019, 0.7866], ["O", 0.0004, 0.024, 0.9627], ["Sn", 0.9845, 0.649, 0.9318], ["O", 0.348, 0.1947, 0.9626], ["O", 0.1692, 0.8495, 0.6703], ["Hf", 0.1022, 0.8987, 0.8136], ["O", 0.487, 0.0004, 0.9627], ["O", 0.4362, 0.0761, 0.8189], ["Hf", 0.7084, 0.07, 0.7616], ["O", 0.1081, 0.3316, 0.7856], ["O", 0.3906, 0.573, 0.9052], ["O", 0.6382, 0.6364, 0.8464], ["O", 0.5399, 0.3216, 0.8541], ["O", 0.3262, 0.035, 0.7243], ["Hf", 0.0709, 0.1462, 0.7707], ["O", 0.477, 0.9945, 0.7661], ["O", 0.956, 0.8421, 0.7198], ["O", 0.9135, 0.7701, 0.8365]]}, "structure_after_r2scan": {"lattice_angstrom": [[9.228, 5.328, 0.0], [-9.228, 5.328, 0.0], [0.0, 0.0, 43.367]], "sites_fractional": [["Si", 0.998, 0.4955, 0.6309], ["Si", 0.1656, 0.8324, 0.6329], ["Si", 0.9981, 0.9995, 0.6312], ["Si", 0.1649, 0.3316, 0.6326], ["Si", 0.3317, 0.6665, 0.633], ["Si", 0.3309, 0.1656, 0.6332], ["Si", 0.499, 0.4962, 0.6337], ["Si", 0.6695, 0.8285, 0.6333], ["Si", 0.4997, 0.9978, 0.6332], ["Si", 0.6684, 0.3313, 0.6327], ["Si", 0.8321, 0.6597, 0.6306], ["Si", 0.8301, 0.1636, 0.6312], ["C", 0.1649, 0.6657, 0.6176], ["C", 0.3321, 0.9991, 0.6184], ["C", 0.1655, 0.1656, 0.6175], ["C", 0.3322, 0.498, 0.6186], ["C", 0.5012, 0.8305, 0.6187], ["C", 0.4986, 0.33, 0.6187], ["C", 0.664, 0.6609, 0.6174], ["C", 0.8312, 0.9967, 0.6173], ["C", 0.664, 0.1633, 0.6174], ["C", 0.8325, 0.4953, 0.6162], ["C", 0.9985, 0.8318, 0.6178], ["C", 0.999, 0.329, 0.6169], ["Si", 0.1667, 0.6671, 0.5743], ["Si", 0.3336, 0.0005, 0.5746], ["Si", 0.1668, 0.167, 0.5741], ["Si", 0.3335, 0.5, 0.5747], ["Si", 0.5008, 0.8331, 0.5748], ["Si", 0.5, 0.3329, 0.5747], ["Si", 0.6657, 0.6656, 0.5742], ["Si", 0.8329, 0.9995, 0.574], ["Si", 0.6663, 0.1664, 0.5742], ["Si", 0.8333, 0.4992, 0.5736], ["Si", 0.0003, 0.8335, 0.5742], ["Si", 0.0004, 0.3328, 0.5739], ["C", 0.1667, 0.5, 0.5595], ["C", 0.3333, 0.8333, 0.5595], ["C", 0.1667, 1.0, 0.5595], ["C", 0.3333, 0.3333, 0.5595], ["C", 0.5, 0.6667, 0.5595], ["C", 0.5, 0.1667, 0.5595], ["C", 0.6667, 0.5, 0.5595], ["C", 0.8333, 0.8333, 0.5595], ["C", 0.6667, 1.0, 0.5595], ["C", 0.8333, 0.3333, 0.5595], ["C", 0.0, 0.6667, 0.5595], ["C", 0.0, 0.1667, 0.5595], ["Si", 0.1667, 0.5, 0.5158], ["Si", 0.3333, 0.8333, 0.5158], ["Si", 0.1667, 1.0, 0.5158], ["Si", 0.3333, 0.3333, 0.5158], ["Si", 0.5, 0.6667, 0.5158], ["Si", 0.5, 0.1667, 0.5158], ["Si", 0.6667, 0.5, 0.5158], ["Si", 0.8333, 0.8333, 0.5158], ["Si", 0.6667, 1.0, 0.5158], ["Si", 0.8333, 0.3333, 0.5158], ["Si", 0.0, 0.6667, 0.5158], ["Si", 0.0, 0.1667, 0.5158], ["C", 0.1667, 0.6667, 0.5013], ["C", 0.3333, 0.0, 0.5013], ["C", 0.1667, 0.1667, 0.5013], ["C", 0.3333, 0.5, 0.5013], ["C", 0.5, 0.8333, 0.5013], ["C", 0.5, 0.3333, 0.5013], ["C", 0.6667, 0.6667, 0.5013], ["C", 0.8333, 0.0, 0.5013], ["C", 0.6667, 0.1667, 0.5013], ["C", 0.8333, 0.5, 0.5013], ["C", 0.0, 0.8333, 0.5013], ["C", 0.0, 0.3333, 0.5013], ["Si", 0.1667, 0.6667, 0.4577], ["Si", 0.3333, 0.0, 0.4577], ["Si", 0.1667, 0.1667, 0.4577], ["Si", 0.3333, 0.5, 0.4577], ["Si", 0.5, 0.8333, 0.4577], ["Si", 0.5, 0.3333, 0.4577], ["Si", 0.6667, 0.6667, 0.4577], ["Si", 0.8333, 0.0, 0.4577], ["Si", 0.6667, 0.1667, 0.4577], ["Si", 0.8333, 0.5, 0.4577], ["Si", 0.0, 0.8333, 0.4577], ["Si", 0.0, 0.3333, 0.4577], ["C", 1.0, 0.5, 0.4433], ["C", 0.1667, 0.8333, 0.4433], ["C", 0.0, 0.0, 0.4433], ["C", 0.1667, 0.3333, 0.4433], ["C", 0.3333, 0.6667, 0.4433], ["C", 0.3333, 0.1667, 0.4433], ["C", 0.5, 0.5, 0.4433], ["C", 0.6667, 0.8333, 0.4433], ["C", 0.5, 1.0, 0.4433], ["C", 0.6667, 0.3333, 0.4433], ["C", 0.8333, 0.6667, 0.4433], ["C", 0.8333, 0.1667, 0.4433], ["Si", 1.0, 0.5, 0.3997], ["Si", 0.1667, 0.8333, 0.3997], ["Si", 0.0, 0.0, 0.3997], ["Si", 0.1667, 0.3333, 0.3997], ["Si", 0.3333, 0.6667, 0.3997], ["Si", 0.3333, 0.1667, 0.3997], ["Si", 0.5, 0.5, 0.3997], ["Si", 0.6667, 0.8333, 0.3997], ["Si", 0.5, 1.0, 0.3997], ["Si", 0.6667, 0.3333, 0.3997], ["Si", 0.8333, 0.6667, 0.3997], ["Si", 0.8333, 0.1667, 0.3997], ["C", 0.1667, 0.6667, 0.3851], ["C", 0.3333, 0.0, 0.3851], ["C", 0.1667, 0.1667, 0.3851], ["C", 0.3333, 0.5, 0.3851], ["C", 0.5, 0.8333, 0.3851], ["C", 0.5, 0.3333, 0.3851], ["C", 0.6667, 0.6667, 0.3851], ["C", 0.8333, 0.0, 0.3851], ["C", 0.6667, 0.1667, 0.3851], ["C", 0.8333, 0.5, 0.3851], ["C", 0.0, 0.8333, 0.3851], ["C", 0.0, 0.3333, 0.3851], ["H", 0.1667, 0.6667, 0.3605], ["H", 0.3333, 0.0, 0.3605], ["H", 0.1667, 0.1667, 0.3605], ["H", 0.3333, 0.5, 0.3605], ["H", 0.5, 0.8333, 0.3605], ["H", 0.5, 0.3333, 0.3605], ["H", 0.6667, 0.6667, 0.3605], ["H", 0.8333, 0.0, 0.3605], ["H", 0.6667, 0.1667, 0.3605], ["H", 0.8333, 0.5, 0.3605], ["H", 0.0, 0.8333, 0.3605], ["H", 0.0, 0.3333, 0.3605], ["Si", 0.006, 0.5044, 0.9989], ["Si", 0.1697, 0.8379, 0.9982], ["Si", 0.0029, 0.0063, 0.9982], ["Si", 0.1691, 0.3369, 0.9988], ["Si", 0.3391, 0.6735, 0.9997], ["Si", 0.339, 0.174, 0.9992], ["Si", 0.5041, 0.5063, 0.0005], ["Si", 0.6708, 0.8368, 0.9999], ["Si", 0.5019, 0.004, 0.9997], ["Si", 0.6702, 0.3367, 0.9983], ["Si", 0.8388, 0.6696, 0.9983], ["Si", 0.8367, 0.1694, 0.9984], ["C", 0.1699, 0.6707, 0.0142], ["C", 0.3331, 0.003, 0.0142], ["C", 0.1687, 0.1703, 0.014], ["C", 0.3347, 0.503, 0.014], ["C", 0.5029, 0.8368, 0.0148], ["C", 0.5038, 0.3385, 0.0149], ["C", 0.6712, 0.6688, 0.0145], ["C", 0.8343, 0.0018, 0.0147], ["C", 0.6687, 0.1689, 0.0138], ["C", 0.837, 0.5013, 0.0137], ["C", 0.0021, 0.8369, 0.0134], ["C", 0.002, 0.3357, 0.0141], ["Si", 0.1677, 0.668, 0.0575], ["Si", 0.3332, 0.0007, 0.0575], ["Si", 0.1674, 0.1677, 0.0574], ["Si", 0.3335, 0.5005, 0.0576], ["Si", 0.5009, 0.8344, 0.0578], ["Si", 0.5014, 0.3348, 0.0578], ["Si", 0.6683, 0.6674, 0.0577], ["Si", 0.8341, 0.0009, 0.0577], ["Si", 0.6677, 0.1676, 0.0573], ["Si", 0.8343, 0.5005, 0.0573], ["Si", 0.0009, 0.8346, 0.0571], ["Si", 0.0007, 0.3342, 0.0574], ["C", 0.1667, 0.5, 0.0724], ["C", 0.3333, 0.8333, 0.0724], ["C", 0.1667, 1.0, 0.0724], ["C", 0.3333, 0.3333, 0.0724], ["C", 0.5, 0.6667, 0.0724], ["C", 0.5, 0.1667, 0.0724], ["C", 0.6667, 0.5, 0.0724], ["C", 0.8333, 0.8333, 0.0724], ["C", 0.6667, 1.0, 0.0724], ["C", 0.8333, 0.3333, 0.0724], ["C", 0.0, 0.6667, 0.0724], ["C", 0.0, 0.1667, 0.0724], ["Si", 0.1667, 0.5, 0.1161], ["Si", 0.3333, 0.8333, 0.1161], ["Si", 0.1667, 1.0, 0.1161], ["Si", 0.3333, 0.3333, 0.1161], ["Si", 0.5, 0.6667, 0.1161], ["Si", 0.5, 0.1667, 0.1161], ["Si", 0.6667, 0.5, 0.1161], ["Si", 0.8333, 0.8333, 0.1161], ["Si", 0.6667, 1.0, 0.1161], ["Si", 0.8333, 0.3333, 0.1161], ["Si", 0.0, 0.6667, 0.1161], ["Si", 0.0, 0.1667, 0.1161], ["C", 0.1667, 0.6667, 0.1307], ["C", 0.3333, 0.0, 0.1307], ["C", 0.1667, 0.1667, 0.1307], ["C", 0.3333, 0.5, 0.1307], ["C", 0.5, 0.8333, 0.1307], ["C", 0.5, 0.3333, 0.1307], ["C", 0.6667, 0.6667, 0.1307], ["C", 0.8333, 0.0, 0.1307], ["C", 0.6667, 0.1667, 0.1307], ["C", 0.8333, 0.5, 0.1307], ["C", 0.0, 0.8333, 0.1307], ["C", 0.0, 0.3333, 0.1307], ["Si", 0.1667, 0.6667, 0.1742], ["Si", 0.3333, 0.0, 0.1742], ["Si", 0.1667, 0.1667, 0.1742], ["Si", 0.3333, 0.5, 0.1742], ["Si", 0.5, 0.8333, 0.1742], ["Si", 0.5, 0.3333, 0.1742], ["Si", 0.6667, 0.6667, 0.1742], ["Si", 0.8333, 0.0, 0.1742], ["Si", 0.6667, 0.1667, 0.1742], ["Si", 0.8333, 0.5, 0.1742], ["Si", 0.0, 0.8333, 0.1742], ["Si", 0.0, 0.3333, 0.1742], ["C", 1.0, 0.5, 0.1886], ["C", 0.1667, 0.8333, 0.1886], ["C", 0.0, 0.0, 0.1886], ["C", 0.1667, 0.3333, 0.1886], ["C", 0.3333, 0.6667, 0.1886], ["C", 0.3333, 0.1667, 0.1886], ["C", 0.5, 0.5, 0.1886], ["C", 0.6667, 0.8333, 0.1886], ["C", 0.5, 1.0, 0.1886], ["C", 0.6667, 0.3333, 0.1886], ["C", 0.8333, 0.6667, 0.1886], ["C", 0.8333, 0.1667, 0.1886], ["Si", 1.0, 0.5, 0.2322], ["Si", 0.1667, 0.8333, 0.2322], ["Si", 0.0, 0.0, 0.2322], ["Si", 0.1667, 0.3333, 0.2322], ["Si", 0.3333, 0.6667, 0.2322], ["Si", 0.3333, 0.1667, 0.2322], ["Si", 0.5, 0.5, 0.2322], ["Si", 0.6667, 0.8333, 0.2322], ["Si", 0.5, 1.0, 0.2322], ["Si", 0.6667, 0.3333, 0.2322], ["Si", 0.8333, 0.6667, 0.2322], ["Si", 0.8333, 0.1667, 0.2322], ["C", 0.1667, 0.6667, 0.2468], ["C", 0.3333, 0.0, 0.2468], ["C", 0.1667, 0.1667, 0.2468], ["C", 0.3333, 0.5, 0.2468], ["C", 0.5, 0.8333, 0.2468], ["C", 0.5, 0.3333, 0.2468], ["C", 0.6667, 0.6667, 0.2468], ["C", 0.8333, 0.0, 0.2468], ["C", 0.6667, 0.1667, 0.2468], ["C", 0.8333, 0.5, 0.2468], ["C", 0.0, 0.8333, 0.2468], ["C", 0.0, 0.3333, 0.2468], ["H", 0.1667, 0.6667, 0.2715], ["H", 0.3333, 0.0, 0.2715], ["H", 0.1667, 0.1667, 0.2715], ["H", 0.3333, 0.5, 0.2715], ["H", 0.5, 0.8333, 0.2715], ["H", 0.5, 0.3333, 0.2715], ["H", 0.6667, 0.6667, 0.2715], ["H", 0.8333, 0.0, 0.2715], ["H", 0.6667, 0.1667, 0.2715], ["H", 0.8333, 0.5, 0.2715], ["H", 0.0, 0.8333, 0.2715], ["H", 0.0, 0.3333, 0.2715], ["O", 0.9948, 0.4792, 0.6679], ["O", 0.127, 0.8315, 0.7701], ["O", 0.9354, 0.9351, 0.7936], ["Hf", 0.5876, 0.7016, 0.9261], ["Sn", 0.5972, 0.2212, 0.8276], ["Hf", 0.8197, 0.3825, 0.7046], ["O", 0.3555, 0.0175, 0.9012], ["O", 0.4859, 0.8006, 0.8467], ["O", 0.1882, 0.7513, 0.8252], ["O", 0.7911, 0.6486, 0.7809], ["O", 0.2939, 0.7075, 0.7293], ["O", 0.1386, 0.1506, 0.7219], ["O", 0.1804, 0.6809, 0.9137], ["O", 0.7423, 0.8287, 0.8975], ["O", 0.4397, 0.3024, 0.7365], ["O", 0.0223, 0.4047, 0.8454], ["Hf", 0.7442, 0.706, 0.6996], ["Hf", 0.3918, 0.8377, 0.8103], ["O", 0.6379, 0.5418, 0.9084], ["O", 0.3452, 0.6769, 0.9619], ["O", 0.05, 0.3582, 0.9075], ["Hf", 0.2991, 0.1405, 0.8789], ["O", 0.8455, 0.6654, 0.961], ["Hf", 0.1648, 0.5338, 0.7021], ["O", 0.3568, 0.3036, 0.9063], ["Hf", 0.9414, 0.9189, 0.874], ["Sn", 0.3425, 0.3392, 0.701], ["O", 0.6995, 0.2021, 0.7295], ["Hf", 0.9571, 0.1531, 0.7008], ["O", 0.84, 0.1169, 0.8963], ["Sn", 0.1335, 0.9709, 0.6986], ["O", 0.3109, 0.1668, 0.6715], ["O", 0.7649, 0.4092, 0.8477], ["O", 0.1638, 0.343, 0.9607], ["Hf", 0.4174, 0.9002, 0.7109], ["O", 0.0791, 0.0802, 0.9008], ["Sn", 0.4103, 0.552, 0.8533], ["O", 0.2157, 0.1011, 0.7854], ["O", 0.9471, 0.7515, 0.8966], ["Hf", 0.6047, 0.478, 0.7627], ["O", 0.6956, 0.1451, 0.7993], ["O", 0.681, 0.334, 0.6697], ["Hf", 0.0983, 0.484, 0.8045], ["O", 0.1366, 0.0186, 0.8484], ["O", 0.4979, 0.4899, 0.6717], ["Hf", 0.455, 0.6756, 0.7528], ["Hf", 0.7284, 0.7672, 0.8094], ["O", 0.0005, 0.0101, 0.6697], ["O", 0.8711, 0.0625, 0.742], ["Hf", 0.5107, 0.36, 0.9364], ["O", 0.5849, 0.6164, 0.7303], ["O", 0.6609, 0.3383, 0.9613], ["O", 0.4951, 0.9925, 0.6702], ["O", 0.6649, 0.1411, 0.8633], ["Hf", 0.7747, 0.5762, 0.871], ["O", 0.555, 0.2972, 0.7873], ["O", 0.7949, 0.935, 0.8434], ["O", 0.5756, 0.8689, 0.7267], ["O", 0.5214, 0.8589, 0.9105], ["O", 0.8464, 0.1682, 0.9617], ["O", 0.1637, 0.3301, 0.6716], ["O", 0.9925, 0.3362, 0.7168], ["O", 0.83, 0.1593, 0.6686], ["Hf", 0.9591, 0.66, 0.7538], ["Hf", 0.8755, 0.3216, 0.8773], ["O", 0.301, 0.4753, 0.7251], ["O", 0.1683, 0.8288, 0.9602], ["O", 0.8649, 0.4797, 0.9024], ["Hf", 0.2103, 0.5185, 0.9295], ["O", 0.5047, 0.5145, 0.9622], ["O", 0.0151, 0.5803, 0.7188], ["O", 0.6912, 0.8177, 0.6704], ["Hf", 0.3881, 0.1169, 0.7655], ["Hf", 0.9888, 0.1628, 0.9311], ["O", 0.9628, 0.5128, 0.7813], ["O", 0.0222, 0.5146, 0.9611], ["O", 0.3044, 0.6384, 0.7889], ["O", 0.3184, 0.6665, 0.6702], ["O", 0.6045, 0.8453, 0.7858], ["Sn", 0.6594, 0.9534, 0.8742], ["O", 0.8276, 0.6432, 0.6675], ["O", 0.6663, 0.8238, 0.9632], ["O", 0.7551, 0.5135, 0.727], ["Hf", 0.3591, 0.8788, 0.9292], ["O", 0.5208, 0.5756, 0.7873], ["O", 0.0005, 0.0216, 0.9616], ["Sn", 0.9866, 0.6514, 0.9321], ["O", 0.3544, 0.1954, 0.9626], ["O", 0.1669, 0.8403, 0.6707], ["Hf", 0.1051, 0.8832, 0.8132], ["O", 0.4866, 0.9971, 0.963], ["O", 0.3918, 0.0282, 0.8125], ["Hf", 0.6828, 0.0516, 0.7601], ["O", 0.0798, 0.3012, 0.7878], ["O", 0.389, 0.5759, 0.9042], ["O", 0.6291, 0.6207, 0.8468], ["O", 0.4682, 0.2627, 0.8534], ["O", 0.3056, 0.0076, 0.7228], ["Hf", 0.0496, 0.1204, 0.7709], ["O", 0.4574, 0.9684, 0.7605], ["O", 0.9429, 0.8243, 0.7198], ["O", 0.9064, 0.7554, 0.8388]]}, "definitions": "The barrier for holes is the channel's valence edge less the insulator's, and that for electrons is the insulator's conduction edge less the channel's. By our own rule, the glass's valence edge passes over one filled level for every 20 anions, which in oxides usually puts it 0.2 to 0.7 eV under the highest, and with nitrogen can put it further. Its conduction edge passes over up to as many empty levels that are spread over fewer than ten atoms.", "notes_on_the_results": {"why_null": "Most of this design's stacks have no gap, so charge can cross their interfaces and pin the line-up. The mean barriers are left null, as are those of each stack with no gap."}, "run_times": ["r²SCAN and HSE06 on the channel's crystal (8 atoms): 8 s on 16 vCPUs (Intel Xeon).", "melt, quench and vibrations of the glass with PET-MAD, 6 runs (105 atoms): 1,996 to 2,386 s each on 4 vCPUs (AMD EPYC).", "r²SCAN relaxation of the glass in the DFT code, 6 runs (105 atoms): 234 to 1,373 s each on 16 vCPUs (Intel Xeon).", "levels of the glass in the DFT code, once with HSE06 and twice with dielectric-dependent PBE0, 6 runs (105 atoms): 673 to 1,485 s each on 16 vCPUs (Intel Xeon).", "melt and quench of the insulator on the channel with PET-MAD, 10 runs (270 atoms): 1,132 to 1,553 s each on 16 vCPUs (AMD EPYC, Intel Xeon).", "r²SCAN relaxation of the stack in the DFT code, 10 runs (366 atoms): 255 to 755 s each on 16 vCPUs (Intel Xeon)."]}